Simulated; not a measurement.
{"formula": "Ce3CoAlS7", "space_group": "P6_3", "property": "lattice thermal conductivity", "of": {"temperature_K": 600}, "method": {"name": "the phonons' Boltzmann equation by relaxation times, with three-phonon and isotope scattering but none by electrons or spins, and wave-like tunnelling between branches, on forces from r²SCAN", "program": "The DFT code and phono3py 4.13, with our own scripts for the force constants", "known_error": "In our tests near 300 K, some in PBEsol, crystals that were too anharmonic for this method or had imaginary modes came out at 0.3 to 4 times the measured value."}, "notes": ["The crystal is taken as perfectly ordered, and any mixing of its elements on one kind of site, as in a solid solution, would usually lower the conductivity, and greatly if their masses differ widely.", "The supercells' electrons are smeared by 0.2 eV, which weakens any anomaly that comes from the Fermi surface.", "The remaining notes are on the crystal's structure and ground state.", "r²SCAN leaves the 4f electron of trivalent Ce at the Fermi level, which can make an insulator a metal. A partly filled 4f shell has several states in r²SCAN, and a calculation can end in one that is up to 0.1 eV per atom above the lowest.", "Without a U, r²SCAN can turn an insulating sulfide or selenide with moments into a metal, as r²SCAN did GaV₄S₈ in our tests, though most such metals had no gap in HSE06 either.", "r²SCAN can give a metal moments that are too large, or that the real one lacks, and can choose the wrong order."], "caution": "Some of these results are doubtful; see the notes after them.", "structure": {"cell": {"a": 9.958, "c": 6.104}, "sites": [["Ce", "6c", 0.1437, 0.3712, 0], ["Co", "2a", 0, 0, 0.3126], ["Al", "2b", "1/3", "2/3", 0.4259], ["S", "2b", "1/3", "2/3", 0.7898], ["S", "6c", 0.0928, 0.2307, 0.5744], ["S", "6c", 0.0967, 0.5756, 0.2786]], "relaxed_in": "r²SCAN", "starting_structure": "a calculated one from the Open Quantum Materials Database"}, "values": {"conductivity_W_per_m_K": null}, "ground_state": {"method": "r²SCAN", "program": "dft", "energy_above_hull_meV_per_atom": 0, "magnetic_order": "ferromagnetic", "kind_of_order_is_decided_in_this_method": false}, "notes_on_the_results": {"notes": ["The conductivity isn't settled, since the fitted force constants give imaginary phonons, among them one of 80i cm⁻¹ at Γ, moving the atoms mostly along c, with 95% of its kinetic energy on Co. That may be the fit's error or a real instability.", "With the imaginary modes simply left out, phono3py gives 0.86 W/(m K) at 600 K, as a mean over directions, with principal values from 0.64 to 1.3. That is by relaxation times and tunnelling, and without four-phonon scattering. It may be far off, and counts as no value. In our test in DFT, five real crystals with modes of up to 110i cm⁻¹ came out at 0.3 to 1.9 times their measured conductivities.", "The forces are those of the ferromagnetic state that was calculated, at 0 K. Heat that the spins carry is left out, and so is their scattering of phonons. That scattering would lower the lattice's part, above all where the spins are disordered. In r²SCAN the crystal has no gap, or one of under 0.1 eV. Heat that electrons carry, which is most of a good metal's, is left out, and so is their scattering of phonons. In our test, InAs, InSb and black phosphorus, whose calculated gaps are under 0.1 eV, came within 13% of their measured conductivities. Cu, TiC and θ-TaN came within 15% of the lattice's part in published calculations that have that scattering, but W was 4 times as high. Al was about 2 to 3.5 times as high as published even without it. TiN, HfN, TaC and NbC, which were checked for their high values, were 4 to 9 times as high as published lattice parts.", "Its stability wasn't tested further by a spectrum from frozen waves.", "The remaining notes are on the crystal's structure and ground state.", "The magnetic order is undecided, since the lowest states are too close to rank with confidence."]}, "run_times": {"this_property": ["Drawing of randomly displaced supercells: 2 s on 4 vCPUs (AMD EPYC).", "r²SCAN single point, 62 runs (spin-polarised): from 5.0 min (72 atoms, 16 k-points) to 37 min (120 atoms, 24 k-points) on 16 vCPUs, summing to 15 h.", "phono3py, harmonic phonons, after a fit of force constants to given forces (24 atoms, 225 q-points): 2.0 min on 16 vCPUs (AMD EPYC).", "phono3py, phonon Boltzmann transport by relaxation times with three-phonon scattering, after a fit of force constants to given forces (24 atoms, 225 q-points): 2.5 min on 16 vCPUs (AMD EPYC).", "Together these used 244 vCPU-hours."]}}